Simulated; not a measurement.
{"formula": "BiCdF6", "space_group": "P-31c", "property": "magnetic ground state among collinear orders", "method": {"name": "r²SCAN", "program": "dft", "known_error": "On insulators without a U in our tests, it told rightly whether a magnet has a net moment or is an antiferromagnet in 124 of 135, missed measured ordered moments by 0.4 μB on average, and gave an order to 9 of 22 that really have none. Its competing phases and elements may have used any of our builds. Put on one zero, their energies agreed within 0.13 meV per atom in nine of ten, but about one magnetic run in fifty ended in another state."}, "notes": ["The moments are spins alone, and a site's is that within a sphere whose radius is about 0.4 of its atom's shortest bond.", "The values leave out spin–orbit coupling."], "caution": "Some of these results are doubtful; see the notes after them.", "structure": {"cell": {"a": 5.387, "c": 10.511}, "sites": [["Bi", "2b", 0, 0, 0], ["Cd", "2c", "1/3", "2/3", 0.25], ["F", "12i", 0.0222, 0.3294, 0.1209]], "relaxed_in": "r²SCAN", "starting_structure": "a calculated one from the Alexandria database"}, "values": {"magnetic_order": "antiferromagnetic", "kind_of_order_is_decided_in_this_method": false, "net_moment_μB_per_formula_unit": 0.0, "site_moments_μB": {"Bi": [0.12, -0.12], "F": [0.1, -0.1]}, "list_of_orders": [{"order": "the ground state's order", "energy_meV_per_magnetic_atom": -3.0}, {"order": "parallel spins", "energy_meV_per_magnetic_atom": 0}, {"order": "no moments", "energy_meV_per_magnetic_atom": 1.8}]}, "ground_state": {"method": "r²SCAN", "program": "dft", "energy_above_hull_meV_per_atom": 73}, "notes_on_the_results": {"notes": ["By their coarse meshes of k-points, the list's energies can be several meV off.", "The magnetic order is undecided, since the lowest states are too close to rank with confidence. One of them has a net moment of 0.6 μB per formula unit, and the values are for another. Spins are parallel out to 2.98 Å, and opposed in 2/3 of the F–F pairs at 3.03 Å and in none at 3.07 Å.", "This is the lowest state found from six collinear starts. The list's distances and energies, per Bi or F atom, are from rougher runs with fewer k-points, on the structure relaxed from parallel spins. With the full k-points, and relaxed only where that promised a gain, this state lies 2.9 meV per Bi or F atom below parallel spins. Relaxing this order promised next to no gain, so its structure is the one to which the parallel start relaxed.", "The ground state's band edges weren't searched for again with spin–orbit coupling, so its gap with that may be too wide.", "In r²SCAN, a gap as narrow as this crystal's is often half the real one, or less.", "By the formula's charges, its Bi has a partly filled s shell, so in the real crystal those ions may split into two valences, and have no moments. In our tests the lowest forms of BaBiO₃, SrBiO₃ and BiO₂ had two Bi sites and no moments."]}}